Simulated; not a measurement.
{"material": "amorphous B₆₀N₂₇H₈Si₅ at 2.475 g/cm³", "nominal_atomic_percent": {"B": 60.0, "H": 8.0, "N": 27.0, "Si": 5.0}, "how_its_cells_were_made": "Learned potentials (NEPs) cooled 6 melts of about 106 atoms (starting temperature 3500 to 4000 K) at 7.6 to 32 K/ps, at the stated density. Of several coolings of each, the amorphous one of lowest energy was annealed by the learned potential PET-MAD. The amorphous ones were 6 from NEP89. VASP, in r²SCAN+rVV10 without spin, then relaxed each glass's atoms at 0 K. Springs hindered gas molecules from forming while it was hot. The density is an input. So fast a quench leaves far more dangling bonds than a real film has, and the composition may really crystallise or unmix.", "cell": "Number 3 of 6. One cell's values scatter about the glass's.", "atoms_in_the_cell": {"B": 64, "H": 9, "N": 29, "Si": 5}, "structure": {"method": "A learned potential's quench, last relaxed in r²SCAN+rVV10 by our DFT code.", "cubic_cell_side_angstrom": 9.424, "positions_angstrom": {"B": [[4.89, 7.53, 7.37], [5.53, 6.18, 8.17], [4.19, 3.08, 7.13], [4.61, 1.83, 0.75], [1.65, 3.76, 1.29], [6.27, 1.74, 8.08], [7.21, 4.24, 1.83], [6.5, 5.87, 1.64], [4.56, 7.55, 5.68], [1.07, 2.42, 8.44], [4.17, 1.58, 3.41], [7.69, 8.13, 2.75], [2.16, 4.77, 3.66], [5.47, 4.51, 1.27], [3.79, 0.1, 8.39], [8.24, 3.81, 0.4], [1.44, 0.63, 8.36], [7.69, 9.05, 1.32], [0.83, 6.82, 3.18], [9.34, 8.31, 3.6], [8.88, 6.48, 4.4], [7.48, 0.97, 4.38], [2.06, 1.17, 4.73], [1.94, 3.64, 6.26], [3.86, 8.71, 2.58], [0.27, 5.39, 5.52], [1.13, 6.34, 6.69], [3.65, 3.01, 4.63], [8.46, 1.3, 1.61], [1.97, 8.34, 1.12], [4.38, 3.75, 2.31], [5.88, 7.09, 2.65], [6.94, 6.52, 9.26], [6.48, 3.42, 0.33], [0.26, 6.22, 1.57], [5.24, 4.51, 8.8], [4.65, 5.12, 4.51], [3.55, 8.72, 4.67], [5.5, 8.82, 4.47], [6.26, 3.3, 4.51], [8.38, 0.25, 2.99], [7.42, 7.27, 5.01], [8.25, 5.26, 8.74], [7.64, 3.29, 3.22], [1.95, 8.76, 6.53], [9.23, 1.23, 8.4], [8.61, 6.68, 2.71], [7.76, 2.59, 4.84], [9.27, 8.09, 5.33], [2.5, 4.58, 8.33], [1.75, 6.06, 0.76], [2.24, 1.47, 0.11], [7.28, 1.65, 2.79], [5.57, 1.62, 5.69], [7.67, 0.7, 7.8], [9.12, 0.36, 4.66], [5.2, 5.97, 0.36], [6.81, 5.31, 7.74], [4.04, 6.91, 0.99], [3.14, 7.03, 4.28], [9.26, 2.33, 0.5], [8.13, 5.59, 1.03], [6.82, 1.09, 1.16], [7.36, 3.82, 8.33]], "H": [[9.21, 5.59, 8.13], [0.82, 8.49, 0.85], [0.29, 0.05, 8.62], [8.62, 4.78, 6.03], [2.71, 6.69, 7.96], [8.52, 8.64, 0.57], [6.16, 1.09, 2.31], [1.04, 8.28, 3.07], [2.22, 0.6, 2.39]], "N": [[0.88, 7.79, 6.36], [6.3, 0.39, 5.25], [2.84, 1.98, 3.9], [0.67, 1.47, 4.69], [1.2, 4.21, 5.05], [5.95, 4.65, 4.87], [4.45, 0.08, 3.62], [2.2, 5.91, 7.55], [2.16, 4.74, 0.41], [1.41, 2.46, 0.68], [5.07, 2.36, 4.52], [3.27, 3.25, 6.03], [2.09, 6.3, 3.64], [5.29, 2.07, 7.03], [1.5, 3.54, 7.66], [4.98, 8.72, 8.24], [6.01, 1.94, 0.19], [2.48, 9.18, 7.81], [4.62, 7.62, 2.11], [4.36, 2.34, 2.08], [3.72, 4.28, 3.67], [4.01, 3.95, 8.22], [2.56, 0.03, 5.4], [1.26, 4.01, 2.66], [2.63, 9.16, 2.04], [4.22, 6.37, 4.91], [3.65, 1.16, 9.39], [6.51, 7.82, 3.82], [2.65, 7.17, 0.67]], "Si": [[6.66, 8.6, 8.93], [0.41, 3.07, 3.93], [7.09, 5.56, 5.84], [7.63, 9.07, 6.17], [8.1, 2.54, 6.94]]}}, "density": {"method": "It's an input.", "g_per_cm3": 2.47}, "pressure": {"method": "The static pressure at that density, in r²SCAN+rVV10 by our DFT code.", "known_error": "It was within 1.5 GPa of VASP's in 19 films. It depends on the quench, and isn't a prediction of a deposited film's stress.", "gpa": 3.1}, "thermal_conductivity": {"method": "Calculated by the harmonic theory of Allen and Feldman, in r²SCAN+rVV10 without spin, by our plane-wave PAW DFT code. That relaxed the cell's atoms again at its volume, to 0.003 eV/Å, and found its force constants by perturbation theory, at 500 eV and the k-point (¼, ¼, ¼). They were interpolated to 4×4×4 wavevectors, with the long-ranged forces of the Born charges. A mode's diffusivity sums its couplings to the others by the heat flux, and we gave that sum's delta function a Gaussian's standard deviation of 2.1 meV, which is four spacings of the lower half of the modes. The modes have Bose–Einstein statistics, and the structure is frozen at every temperature. Anharmonicity, the long free paths of sound waves, any electrons' heat and a film's interfaces are left out.", "known_error": "It failed its check, and can read far too low. For 17 films of silicon nitride, silicon and carbon at room temperature, it gave a median 0.7 of the measured value, and 0.4 to 1.0 for eight in ten. It told them apart no better than one constant does. Hydrogenated silicon came out at a third of the measured value, and a bulk diamond-like carbon at under a tenth. Three carbon films read 0.8 to 1.5 at room temperature, and 0.4 to 0.9 at 100 K.", "cautions": ["Some of these results are doubtful; see the notes after them."], "at_300_k_w_per_m_k": 1.42, "along_x_y_and_z_at_300_k_w_per_m_k": [1.34, 1.43, 1.49], "by_temperature_w_per_m_k": {"100 K": 0.433, "150 K": 0.739, "200 K": 1.01, "250 K": 1.24, "300 K": 1.42, "400 K": 1.67, "500 K": 1.83, "600 K": 1.93}, "notes_on_the_results": {"cautions": ["In this cell, halving or doubling the Gaussian changes the value at 100 K by 25%."]}}, "dielectric_response": {"method": "Perturbation theory in r²SCAN+rVV10 by our DFT code, on a shifted 2×2×2 mesh, with the ions' part from the harmonic modes at Γ. One soft mode can dominate that part in a cell.", "known_error": "These weren't checked against measurements, and defect levels in a quenched cell's gap can inflate them. In 16 cells the electronic constant was a median 7% above that of a method in VASP, and the static one 11%. In this cell, the program warned that the k-points may be too few for this response.", "electronic_dielectric_constant": 10.2, "static_dielectric_constant": 15.4, "mean_born_charges_e": {"B": 0.9, "H": -0.17, "N": -2.44, "Si": 2.88}}, "run_times": ["r²SCAN+rVV10 relaxation, perturbation theory with a field and Allen–Feldman sums in our DFT code (107 atoms): 425 s on 16 vCPUs (AMD EPYC)."]}